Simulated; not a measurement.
{"formula": "InAlSeS2", "space_group": "Cmc2_1", "property": "spin–orbit splittings at the band edges", "method": {"name": "r²SCAN with spin–orbit coupling", "program": "dft", "known_error": "In our tests on 11 semiconductors with no atom heavier than tellurium, r²SCAN's split-off energies were typically 5% under the measured ones (in Carrier and Wei, arXiv:cond-mat/0403409), while its gaps are usually too narrow, and its spin splittings have had only one test against measurement (Sakano et al., arXiv:1205.3005)."}, "notes": ["The bands, and so the gap, were made self-consistent with spin–orbit coupling, with no atom moved.", "Coordinates of k are in the reciprocal axes of the conventional cell.", "The remaining notes are on the crystal's structure and ground state.", "The gap in r²SCAN+rVV10 is typically 20 to 30% too narrow, by our tests."], "structure": {"cell": {"a": 3.845, "b": 19.583, "c": 6.201}, "sites": [["In", "4a", 0, 0.1683, 0], ["Al", "4a", 0, 0.3818, 0.0573], ["Se", "4a", 0, 0.0615, 0.7065], ["S", "4a", 0, 0.2799, 0.2392], ["S", "4a", 0, 0.3895, 0.7003]], "relaxed_in": "r²SCAN+rVV10", "starting_structure": "a calculated one, made by putting other elements into a structure from the Materials Project or the Crystallography Open Database and relaxing it with the learned potential PET-OMat"}, "values": {"r²SCAN_gap_without_the_coupling_eV": 2.11, "r²SCAN_gap_with_the_coupling_eV": 2.11, "valence_top_at": "near k = (0.31, 0.97, 0)", "conduction_bottom_at": "Γ", "valence_spin_splitting_meV": 2, "conduction_spin_splitting_meV": 0, "conduction_spin_splitting_coefficient_α_eV_Å": "under 0.05"}, "ground_state": {"method": "r²SCAN+rVV10", "program": "dft", "energy_above_hull_meV_per_atom": 29, "magnetic_order": "none"}, "notes_on_the_results": {"notes": ["Without the coupling, neither edge is a threefold level that lies clear of the other bands, so no split-off energy is given.", "Spins at the valence edge: the band's two branches lie 1.7 meV apart. The edge is a valley away from the k-points at which time reversal makes them meet, so it has no linear coefficient. Of such points the band comes nearest to the edge at Γ, 108 meV lower, near which its branches part by 2αk, with α of 0.67 eV Å along [0 1 0], 0.11 along [1 0 0], and next to nothing at right angles to both.", "Spins at the conduction edge: the band's two branches lie within 1 meV of each other. Near Γ they have no splitting that is linear in k, or one with a coefficient under 0.05 eV Å. The fit gives about 0.049, which is too small to be resolved here."]}, "run_times": {"this_property": ["r²SCAN single point, 2 runs (10 atoms): 10 s (40 k-points) and 18 s (200 k-points) on 4 vCPUs (AMD EPYC).", "r²SCAN single point with band energies, 2 runs (10 atoms, 40 k-points): 12 s (bands at 10 k-points) and 26 s (bands at 63 k-points) on 4 vCPUs (AMD EPYC).", "r²SCAN+SOC single point with band energies (10 atoms, 40 k-points, with a search for the band edges over many further k-points): 28 s on 16 vCPUs (AMD EPYC).", "Together these used 12 vCPU-minutes."]}}